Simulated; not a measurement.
{"formula": "Ca2ZnGe3", "space_group": "Pmm2", "property": "optical response and colour of a metal", "method": {"name": "r²SCAN", "program": "dft", "known_error": "In our tests on 21 metals, its reflectance near 633 nm missed the measured one by 4 percentage points in the median, but by 19 to 28 in copper, TiN and AuAl₂, and in an earlier test by 38 in VN."}, "notes": ["The spectrum is that of independent particles, without local fields or spin–orbit coupling. The free electrons' damping isn't calculated, but taken as 0.1 eV. The transitions between bands are smeared by 0.1 eV, and their lifetimes, which would smooth peaks and dips, are left out.", "A reflectance is a flat surface's at normal incidence, and the colour is that of its mirror reflection in daylight. They and ε are means over polarisations. The film is free-standing and has that mean ε, and the sunlight is AM1.5G. The sphere is far smaller than the wavelength, and a value for a range is a mean over photon energy. The dip is the lowest clear local minimum from 390 to 750 nm, and its place is only rough.", "The lowest plasmon is taken as the first energy at which ε₁ rises through zero with an ε₂ under 2, or under 5 if that zero is sharp. The strongest peak of energy loss can lie far higher. Over 8 eV ε₁ often grazes zero, so the plasmon can be many eV wide, and another zero could have counted. Its energy hasn't been tested against measurement."], "values": {"unscreened_plasma_energy_of_free_electrons_eV": 4.15, "least_unscreened_plasma_energy_over_polarisations_eV": 2.93, "polarisation_of_plasmon_and_onset": "along a", "lowest_plasmon_eV": 13.57, "interband_onset_eV": null, "reflectance_percent": {"450 nm": 51, "550 nm": 40, "633 nm": 34, "650 nm": 34}, "permittivity_at_633_nm": {"ε1": 8.7, "ε2": 10}, "dip_in_reflectance": {"wavelength_nm": 660, "reflectance_percent": 34}, "interband_ε2": {"0.5 eV": 25, "0.75 eV": 25, "1 eV": 17, "1.25 eV": 11, "1.5 eV": 9.9, "2 eV": 10, "3 eV": 13, "5 eV": 7.1}, "colour_CIELAB": {"L*": 69, "a*": -2, "b*": -11, "C*": 11}, "sunlight_absorbed_by_an_opaque_piece_percent": 51, "daylight_through_a_10_nm_film_percent": 28, "width_of_hyperbolic_range_eV": 0.0, "absorption_of_a_small_sphere_in_water_um2_per_um3": {"400 to 700 nm": 11, "700 to 1350 nm": 11}, "mean_interband_ε2_from_800_to_2500_nm": 18}, "structure": {"cell": {"a": 4.333, "b": 4.346, "c": 7.075}, "sites": [["Ca", "1a", 0, 0, 0], ["Ca", "1c", 0.5, 0, 0.482], ["Zn", "1b", 0, 0.5, 0.664], ["Ge", "1b", 0, 0.5, 0.3241], ["Ge", "1d", 0.5, 0.5, 0.1574], ["Ge", "1d", 0.5, 0.5, 0.8121]], "relaxed_in": "r²SCAN", "starting_structure": "a calculated one from the Alexandria database"}, "ground_state": {"method": "r²SCAN", "program": "dft", "energy_above_hull_meV_per_atom": 64, "magnetic_order": "none"}, "notes_on_the_results": {"notes": ["The free electrons' plasma energy is 4.15 eV (5.4 along a, 3.7 along b and 2.9 along c). The plasmon is given for light polarised along a, where the crystal conducts best. That polarisation's ε₁ first rises through zero at 1.58 eV, but with an ε₂ of 14 that is too damped to count as a plasmon. The lowest zero that is sharp, or has little loss, is the plasmon at 13.57 eV.", "Up to 8 eV, the mean ε₂ of the transitions between bands has local peaks of 29 at 0.6 eV and 21 at 2.6 eV. For light polarised along a, the ε₂ of the transitions between bands is already over 1 at 0.3 eV, the lowest energy that is looked at, so no onset is given. A clear window, in which it stays under 1 just above the plasmon, is looked for only where the plasmon lies under 5 eV.", "At 633 nm, by axis, ε is 7.6 + 14i along a, 2.4 + 3.3i along b and 16 + 14i along c. Depending on the polarisation, it reflects 42% along a, 17% along b and 44% along c, a contrast of 27 points.", "Between 0.5 and 5 eV, a small sphere of it in water absorbs with its most prominent peak at 1.55 eV, where its cross-section for each volume is 15 μm² per μm³ and ε is −1.1 + 5.1i for the polarisation that absorbs most. By 5 eV that cross-section has risen further, to 70. The sphere's plasmon needs ε₁ near −3.5 and a small ε₂.", "From 2.55 eV to 5.26 eV, ε₁ is negative for one polarisation and positive for another, and that is the widest of several such stretches. But to count as hyperbolic it has to be larger in size than ε₂ in both, and no such range is 0.05 eV wide. Within that stretch it comes nearest at 4.16 eV, where ε is −5.0 + 8.8i along a, 5.8 + 9.8i along b and −5.7 + 14i along c."]}, "run_times": {"this_property": ["r²SCAN single point with independent-particle optics (6 atoms, 420 k-points, 105-point k-mesh for the optics, 87 bands, k·p interpolation between the k-points): 66 s on 4 vCPUs (Intel Xeon)."]}}